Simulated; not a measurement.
{"material": "amorphous Sb₂₉Ge₉Te₆₂", "nominal_atomic_percent": {"Ge": 9.0, "Sb": 29.0, "Te": 62.0}, "how_its_cells_were_made": "A learned potential (a NEP) cooled 6 melts of about 100 atoms (starting temperature 1200 K) at 2.1 to 6.3 K/ps, under 0.3 GPa, and another, PET-MAD, annealed them. VASP, in r²SCAN+rVV10 without spin, then relaxed each glass's atoms and volume at 0 K. The melts were cooled under a load, which was chosen to bring six trial glasses near their measured densities. So fast a quench leaves more disorder than a real glass has, and the composition may really crystallise or unmix.", "cell": "Number 4 of 6. One cell's values scatter about the glass's.", "atoms_in_the_cell": {"Ge": 9, "Sb": 30, "Te": 64}, "structure": {"method": "A learned potential's quench, last relaxed in r²SCAN+rVV10 by our DFT code.", "cubic_cell_side_angstrom": 15.345, "positions_angstrom": {"Ge": [[10.7, 6.81, 7.02], [5.62, 11.08, 14.7], [9.82, 8.34, 3.71], [15.1, 9.52, 0.95], [10.4, 11.25, 2.28], [7.59, 4.95, 12.49], [4.17, 1.59, 13.56], [2.96, 14.94, 12.3], [10.86, 5.91, 12.58]], "Sb": [[14.14, 5.97, 3.44], [5.57, 9.0, 1.12], [14.05, 14.29, 2.03], [2.06, 11.48, 8.73], [10.12, 10.24, 13.69], [15.25, 2.23, 10.8], [0.31, 5.97, 14.26], [2.94, 7.76, 0.44], [5.17, 3.78, 3.92], [1.35, 2.63, 2.94], [3.07, 6.15, 11.41], [8.61, 2.9, 7.26], [2.23, 7.01, 7.2], [13.36, 9.65, 9.01], [5.41, 14.25, 8.4], [3.67, 2.78, 8.15], [8.56, 2.43, 14.9], [12.35, 2.8, 13.54], [5.74, 0.21, 1.91], [5.54, 9.57, 7.08], [8.83, 14.54, 6.66], [2.77, 11.7, 2.07], [12.31, 0.12, 8.4], [13.74, 12.51, 6.01], [8.12, 5.5, 1.75], [9.92, 0.08, 2.23], [9.34, 9.1, 7.67], [0.05, 2.56, 6.58], [13.35, 14.25, 14.53], [15.11, 13.28, 10.63]], "Te": [[12.24, 3.92, 4.18], [11.98, 11.41, 0.06], [14.84, 11.63, 2.59], [7.44, 12.26, 8.58], [13.03, 15.14, 11.2], [12.32, 8.19, 13.0], [5.99, 6.45, 3.33], [13.27, 7.71, 0.38], [7.86, 12.65, 11.52], [13.93, 10.9, 11.61], [1.44, 4.21, 9.19], [7.99, 12.26, 14.51], [8.87, 0.71, 9.1], [6.25, 0.23, 5.95], [6.51, 0.32, 14.48], [1.96, 0.29, 9.92], [7.75, 13.66, 2.59], [4.78, 7.49, 13.4], [5.26, 10.83, 3.25], [14.77, 7.17, 9.47], [9.22, 2.92, 12.15], [14.73, 1.47, 14.42], [9.83, 5.91, 4.69], [11.14, 4.78, 15.2], [5.58, 1.73, 11.25], [0.96, 13.38, 13.23], [8.23, 9.94, 5.05], [14.94, 14.74, 7.37], [1.12, 8.39, 2.87], [2.68, 1.54, 5.74], [13.84, 4.86, 12.24], [13.22, 7.29, 6.69], [7.49, 2.41, 2.84], [7.1, 7.48, 8.22], [10.59, 11.91, 11.45], [3.63, 8.56, 5.23], [1.42, 0.05, 1.32], [11.42, 13.43, 3.52], [11.64, 12.27, 7.8], [4.49, 5.28, 7.05], [4.68, 10.27, 12.37], [3.63, 12.74, 6.8], [13.94, 1.65, 4.26], [6.46, 4.5, 14.85], [3.53, 8.98, 9.13], [11.09, 8.38, 10.22], [14.87, 4.2, 1.25], [8.47, 7.33, 12.58], [4.2, 13.2, 0.08], [1.67, 9.99, 14.53], [2.41, 4.17, 13.29], [0.86, 7.97, 11.83], [12.07, 9.63, 3.73], [3.74, 3.41, 1.55], [4.48, 13.05, 11.24], [1.0, 4.98, 4.99], [0.41, 10.51, 6.62], [10.47, 1.44, 5.68], [13.18, 2.87, 8.89], [10.53, 15.15, 14.74], [5.8, 4.41, 10.65], [2.49, 14.09, 3.63], [10.1, 4.87, 8.71], [9.11, 8.14, 1.17]]}}, "density": {"method": "The volume that VASP's r²SCAN+rVV10 gave after the learned potential's quench.", "known_error": "It was about 4% under the measured density in 32 chalcogenide glasses and films.", "g_per_cm3": 5.73}, "thermal_conductivity": {"method": "Calculated by the harmonic theory of Allen and Feldman, in r²SCAN+rVV10 without spin, by our plane-wave PAW DFT code. That relaxed the cell's atoms again at its volume, to 0.003 eV/Å, and found its force constants by perturbation theory, at 300 eV and Γ. They were interpolated to 4×4×4 wavevectors. The long-ranged forces of the Born charges are left out in this cell, where the filled and empty levels at that k-point, which may be a defect's, lie within 0.5 eV, and the levels there are smeared by 0.05 eV. A mode's diffusivity sums its couplings to the others by the heat flux, and we gave that sum's delta function a Gaussian's standard deviation of 0.26 meV, which is four spacings of the lower half of the modes. The modes have Bose–Einstein statistics, and the structure is frozen at every temperature. Anharmonicity, the long free paths of sound waves, any electrons' heat and a film's interfaces are left out.", "known_error": "It usually reads low, and it failed its check on changes. For about 35 chalcogenide glasses and films at room temperature, it gave a median of about 0.75 of the measured value, and 0.6 to 1.15 for eight in ten. Most bulk selenides read about 0.7, as did Ge₂Sb₂Te₅, the best-measured film, while one laboratory's films and two Te-rich glasses mostly read high. It followed the changes among bulk Ge–Ga–Se glasses, but among like tellurides it did worse than assuming none. Other temperatures are unchecked, and many such glasses soften or crystallise below 600 K.", "cautions": ["Some of these results are doubtful; see the notes after them."], "at_300_k_w_per_m_k": 0.156, "along_x_y_and_z_at_300_k_w_per_m_k": [0.169, 0.163, 0.136], "by_temperature_w_per_m_k": {"100 K": 0.147, "150 K": 0.152, "200 K": 0.154, "250 K": 0.155, "300 K": 0.156, "400 K": 0.157, "500 K": 0.157, "600 K": 0.157}, "notes_on_the_results": {"cautions": ["In this cell, some interpolated modes away from Γ are imaginary, and are left out."]}}, "notes_on_the_results": {"remarks": ["6 of the 6 melts showed Bragg peaks at first, and ended amorphous only when cooled again, faster."]}, "run_times": ["r²SCAN+rVV10 relaxation, perturbation theory and Allen–Feldman sums in our DFT code (103 atoms): 3,220 s on 16 vCPUs (AMD EPYC)."]}